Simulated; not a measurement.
{"formula": "Sc2Co2Ge", "space_group": "C2/c", "property": "magnetocrystalline anisotropy and orbital moments", "method": {"name": "r²SCAN with spin–orbit coupling, in the projected form, by second variation, summed by tetrahedra, without the spins' canting", "program": "dft", "known_error": "On 20 ferromagnetic metals in our tests, given their measured structures and orders, it had the measured easy direction for 16 and the anisotropy constant within a factor of two for 10, but another order can reverse its sign. r²SCAN has no unique form for spins that can tilt. On 60 random magnets with small cells, in the DFT code but with smearing, older PAW data and coarser k-meshes, the spin–orbit part in its multicollinear form, which we trust less, differed from the projected form's by a median of 21%, and had the other sign for 6."}, "notes": ["The anisotropy is for 0 K, and includes the dipolar energy. We haven't tested the orbital moments against measurements.", "The remaining notes are on the crystal's structure and ground state.", "r²SCAN puts the magnetic metals Cr, Fe and Co too low in energy beside many of their compounds, so one that has been made can seem unstable, most of all where that element is among its competing phases.", "r²SCAN can give a metal moments that are too large, or that the real one lacks, and can choose the wrong order."], "values": {"anisotropy_constant_MJ_per_m3": 0.13, "anisotropy_energy_meV_per_magnetic_atom": 0.031, "easy_axis": "[1 0 −0.38]", "hard_axis": "[0.43 0 1]", "direction_is_clear_of_the_k_point_error": true, "orbital_moments_μB": {"spins along [1 0 −0.38]": {"Sc": -0.003, "Co": 0.048}, "spins along b": {"Sc": -0.001, "Co": 0.048}}}, "structure": {"cell": {"a": 8.787, "b": 5.069, "c": 7.259, "beta": 104.4}, "sites": [["Sc", "8f", 0.1482, 0.1505, 0.1474], ["Co", "8f", 0.1402, 0.3564, 0.5018], ["Ge", "4e", 0, 0.6492, 0.25]], "relaxed_in": "r²SCAN", "starting_structure": "a calculated one from the Alexandria database"}, "ground_state": {"method": "r²SCAN", "program": "dft", "energy_above_hull_meV_per_atom": 103, "magnetic_order": "antiferromagnetic"}, "notes_on_the_results": {"notes": ["In the calculated order, spins are parallel out to 2.86 Å, and opposed in all of the Co–Co pairs at 3.87 Å and in all at 3.91 Å. The real crystal's pattern can be another.", "Spin–orbit coupling is added to the collinear state by second variation. In r²SCAN the spin moments within atomic spheres are Sc ±0.13, Co ±1.01 μB.", "The easiest direction is [1 0 −0.38]. Spins along b cost 0.0313 meV per magnetic atom more, and along [0.43 0 1], the hardest, 0.0483. The barrier between the first two is K = 0.128 MJ/m³, to within about 0.015 from the k-points and how they are summed.", "In meV per magnetic atom, the energy along b less that along [1 0 −0.38] is made of +0.0186 from spin–orbit coupling in second variation with smearing, +0.0072 from removing the smearing and +0.0055 from the dipolar fields between the atoms (without a sample's shape). Half the change in each element's spin–orbit energy is Sc +0.0074, Co +0.0008, Ge +0.0092. That splits what two elements cause together equally between them, and would add up to the first part if second order were exact.", "Orbital moments are means over a site's atoms, projected on orthogonalised (Löwdin) atomic orbitals, in second variation, and positive where parallel to the atom's spin.", "The dipolar part is summed over the spin density of the run without spin–orbit coupling. It leaves out each atom's field on itself, taking an atom to be all the points that lie nearest to it. With touching spheres as the atoms, it would be +0.0069 meV per magnetic atom, in place of +0.0055.", "In its projected form, r²SCAN sees the spin density only along the direction that is being tested, so a tilt of the spins away from that direction has no exchange field. Symmetry lets the spins cant when they lie along some of these directions. The projected form leaves out the energy of that canting, which can exceed the whole anisotropy, and reverse its sign.", "The finest k-mesh has 1,920 points. The directions' energies are summed on it by tetrahedra, which have no smearing but converge more slowly with the k-mesh. The density, the spin and orbital moments and the elements' shares have a Gaussian smearing of 0.1 eV. The PAW data and the cutoff, of 561 eV, are the defaults of the DFT code."]}, "run_times": {"this_property": ["r²SCAN single point (10 atoms, 240 k-points, spin-polarised): 85 s on 8 vCPUs (Intel Xeon).", "NumPy and SciPy, dipolar sum over the spin density: 8 s on 8 vCPUs (Intel Xeon).", "r²SCAN single point with force-theorem magnetic anisotropy, continued from the converged state (10 atoms, 240 k-points, 1,920-point k-mesh for the non-self-consistent bands, spin-polarised): 13 min on 8 vCPUs (Intel Xeon).", "Together these used 2.0 vCPU-hours."]}}